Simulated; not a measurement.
{"formula": "C10H10Na2O8S2", "space_group": "P2_1/c", "property": "point defect", "of": {"defect": "O vacancy", "site": ["O", "4e", 0.1351, 0.7354, 0.5424]}, "method": {"name": "r²SCAN+rVV10 supercell at one k-point, searched from several starting structures in PBEsol, corrected for its size, and set against HSE06's band edges", "program": "VASP 6.6.1, with our DFT code for the band edges and the permittivity, and pydefect 0.10.1 for the correction", "known_error": "Seven anion vacancies' levels were 0.6 eV from measured ones on average; formation energies were 0.5 eV off for Schottky and Frenkel pairs, nearly all in halides, and a like calculation of neutral oxygen vacancies was 0.8 eV off."}, "notes": ["The remaining notes are on the crystal's structure and ground state.", "The gap in r²SCAN+rVV10 is typically 20 to 30% too narrow, by our tests."], "caution": "Some of these results are doubtful; see the notes after them.", "values": {"stable_charges": null, "transition_levels": null, "formation_energy_with_fermi_level_at_valence_band_top_eV": null, "formation_energy_with_fermi_level_in_mid_gap_eV": null}, "structure": {"cell": {"a": 11.388, "b": 5.481, "c": 10.557, "beta": 97.23}, "sites": [["Na", "4e", 0.0874, 0.0976, 0.1599], ["H", "4e", 0.1227, 0.1456, 0.8806], ["H", "4e", 0.1336, 0.5798, 0.2943], ["H", "4e", 0.3156, 0.237, 0.8662], ["H", "4e", 0.3201, 0.5635, 0.6419], ["H", "4e", 0.4674, -0.0196, 0.7919], ["C", "4e", 0.3529, 0.6298, 0.0273], ["C", "4e", 0.3865, 0.6787, 0.6076], ["C", "4e", 0.4077, 0.2232, 0.3968], ["C", "4e", 0.4385, 0.0247, 0.4802], ["C", "4e", 0.4929, 0.1326, 0.8545], ["O", "4e", 0.0922, 0.0752, 0.7979], ["O", "4e", 0.1351, 0.7354, 0.5424], ["O", "4e", 0.1745, 0.1692, 0.5173], ["O", "4e", 0.1833, 0.6077, 0.8395], ["S", "4e", 0.1994, 0.5813, 0.9792]], "relaxed_in": "r²SCAN+rVV10", "starting_structure": "a measured one from the Crystallography Open Database"}, "ground_state": {"method": "r²SCAN+rVV10", "program": "our DFT code", "energy_above_hull_meV_per_atom": 147, "magnetic_order": "none"}, "notes_on_the_results": {"notes": ["Charges from +2 to −2 were calculated, in a supercell of 128 atoms whose images lie 11.0 Å apart. There, at one mean-value k-point, away from Γ, VASP relaxed nine defect structures with PBEsol, and then, with r²SCAN+rVV10, the best at each charge that the defect held. A relaxation stops, often at its first step in the second functional, once it is predicted to gain under 4 meV more in the first or 8 meV in the second, and that gain is counted. One that runs out of steps may have up to 50 meV left. The size correction (after Kumagai and Oba) uses a static permittivity of 3.8 to 4.8 by axis. Of three sites it is on the one that is lowest at a charge of 0, by 0.18 and 0.78 eV in PBEsol. Its other charges were started only there, and on another site its levels may differ. Of the four sites that O has, only three were calculated.", "The band edges are HSE06's, by our DFT code, 3.7 eV apart. Aligned by the mean electrostatic potential, HSE06's valence-band top lies 0.34 eV below r²SCAN+rVV10's, and its conduction-band bottom 0.34 eV above r²SCAN+rVV10's, whose gap is 3.07 eV with the supercell's settings. Unless it is said below, a deep level stays put while those edges move, so its depth changes by that edge's shift.", "The defect's levels aren't settled, since at a charge of +1 a run didn't finish or didn't settle.", "The study goes on without counting those runs of the defect, so none of the numbers below is settled. That leaves no calculated state at a charge of +1, though one there may be stable. It may lie far lower, so any formation energy below may be far too high, and any charge beyond those that were calculated is a guess. The states that are counted give no level in the gap.", "At a charge of 0, its nearest S (at first 1.45 Å away) moves about 0.1 Å inwards.", "Formation energy, not settled: 0.76 eV with the Fermi level in mid-gap (0.76 eV at the valence-band top and 0.76 eV at the conduction-band bottom), with a chemical potential, counted from the element at 0 K, of −2.38 eV for O, in equilibrium with solid H₂O from the Materials Project, solid Na₂SO₄ from the Materials Project and solid Na₂S·9H₂O. By these energies the crystal can't form from H₂ and O₂ at 1000 K and 1 bar (−0.71 eV for H and −1.10 eV for O), so, of the growths that its competing phases allow, the one that needs the least of those gases is taken, whether or not it is the best. These energies put the crystal 147 meV per atom above its competing phases of other formulas, so it is taken as level with them, which narrows the chemical potentials' range or fixes them.", "At a charge of +1 at least one starting structure didn't settle, or rearranged the whole cell, and is left out.", "The remaining notes are on the crystal's structure and ground state.", "Its volume ends 5% smaller than in the measured structure from which it began."]}, "run_times": {"this_property": ["Our DFT code, r²SCAN single point, 2 runs (64 atoms): 9 s (16 k-points) and 17 s (72 k-points) on 16 vCPUs (AMD EPYC).", "Our DFT code, r²SCAN single point with band energies, 3 runs (64 atoms): from 10 s (36 k-points, bands at 4 k-points) to 37 s (16 k-points, bands at 67 k-points) on 16 vCPUs (AMD EPYC), summing to 62 s.", "Our DFT code, HSE06 single point with band energies (64 atoms, 8 k-points, bands at 1 k-point): 1.8 min on 32 vCPUs (Intel Xeon).", "Our DFT code, r²SCAN DFPT Γ-point phonons, permittivity and Born charges with their ground state (64 atoms, 16 k-points, further k-points of its own for the field's response): 2.8 min on 16 vCPUs (AMD EPYC).", "pydefect, finite-size charge corrections, 4 runs: 2 to 3 s each on 4 vCPUs (Intel Xeon), summing to 10 s.", "Its runs, timed or not, include those on the perfect crystal, and any on an element, but not those behind its hull of competing phases."]}}